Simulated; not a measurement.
{"formula": "Co6ZnGa5", "space_group": "Cmmm", "property": "electric field gradients and quadrupole couplings", "method": {"name": "r²SCAN", "program": "dft", "known_error": "In our tests on 74 crystals, none a known magnet or with a U, 83 quadrupole couplings lay typically 10% from the measured ones, but small ones can be far off, and in four salts with nearly degenerate d orbitals Fe's Mössbauer splittings were mostly 1.6 to 3 times too large."}, "notes": ["The gradients are for atoms at rest. Vzz is the tensor's principal value of largest size. A coupling is the size of eQVzz/h, for the isotope's tabulated quadrupole moment Q (Stone, IAEA, INDC(NDS)-0833, 2021). A site's number counts its element's sites in the structure's order.", "The gradients are those of the magnetic state, whose order, uneven filling of the orbitals or slight distortion can give a site a gradient or an asymmetry that the structure's symmetry forbids. Where it makes a site's atoms differ, the largest is given. An NQR line leaves out the hyperfine field of that order, which would split it.", "The remaining notes are on the crystal's structure and ground state.", "r²SCAN puts the magnetic metals Cr, Fe and Co too low in energy beside many of their compounds, so one that has been made can seem unstable, most of all where that element is among its competing phases.", "r²SCAN can give a metal moments that are too large, or that the real one lacks, and can choose the wrong order."], "caution": "Some of these results are doubtful; see the notes after them.", "values": {"sites": {"Co1": {"Vzz_1e21_V_per_m2": 1.47, "asymmetry": 0.76, "isotope": "59Co", "quadrupole_coupling_size_MHz": 14.9, "highest_NQR_line_MHz": 3.0}, "Co2": {"Vzz_1e21_V_per_m2": 2.08, "asymmetry": 0.27, "isotope": "59Co", "quadrupole_coupling_size_MHz": 21.1, "highest_NQR_line_MHz": 4.49}, "Zn": {"Vzz_1e21_V_per_m2": -0.69, "asymmetry": 0.29, "isotope": "67Zn", "quadrupole_coupling_size_MHz": 2.05, "highest_NQR_line_MHz": 0.605}, "Ga1": {"Vzz_1e21_V_per_m2": -2.24, "asymmetry": 0.7, "Vzz_axis": "along c", "isotope": "69Ga", "quadrupole_coupling_size_MHz": 9.27, "highest_NQR_line_MHz": 5.0}, "Ga2": {"Vzz_1e21_V_per_m2": 0.22, "asymmetry": 0.68, "Vzz_axis": "along b", "isotope": "69Ga", "quadrupole_coupling_size_MHz": 0.917, "highest_NQR_line_MHz": 0.493}, "Ga3": {"Vzz_1e21_V_per_m2": -0.86, "asymmetry": 0.89, "Vzz_axis": "along c", "isotope": "69Ga", "quadrupole_coupling_size_MHz": 3.56, "highest_NQR_line_MHz": 2.0}}}, "structure": {"cell": {"a": 3.984, "b": 11.957, "c": 5.876}, "sites": [["Co", "4k", 0, 0, 0.2551], ["Co", "8n", 0, 0.3317, 0.2506], ["Zn", "2b", 0.5, 0, 0], ["Ga", "2c", 0.5, 0, 0.5], ["Ga", "4i", 0, 0.1636, 0], ["Ga", "4j", 0, 0.1669, 0.5]], "relaxed_in": "r²SCAN", "starting_structure": "a calculated one from the Alexandria database"}, "ground_state": {"method": "r²SCAN", "program": "dft", "energy_above_hull_meV_per_atom": 4, "magnetic_order": "antiferromagnetic"}, "notes_on_the_results": {"notes": ["At Ga2, a coarser mesh of k-points changes the gradient by 6%.", "By Löwdin's projections, Ga1's p orbital along the axis of Vzz holds 1.01 electrons, and the two across it 0.80 each on average; Ga2's p orbital along the axis of Vzz holds 0.90 electrons, and the two across it 0.86 each on average; Ga3's p orbital along the axis of Vzz holds 0.84 electrons, and the two across it 0.81 each on average. These counts move charge from anions to cations, so they compare only between sites with like neighbours, and to about 0.03 electron. In our tests such counts followed large changes of a gradient, but not always those of about 10%.", "At Co1, Co2 and Zn, a coarser mesh of k-points may change the gradient by up to a quarter, or by 0.04 × 10²¹ V/m² where it is small.", "Where the asymmetry is near 1, Vzz's sign and axis say little."]}, "run_times": {"this_property": ["r²SCAN single point with electric field gradients, 2 runs (24 atoms, spin-polarised): 2.9 min (324 k-points) and 3.7 min (672 k-points) on 16 vCPUs (AMD EPYC).", "r²SCAN single point (24 atoms, 400 k-points, spin-polarised): 2.6 min on 16 vCPUs (AMD EPYC).", "Together these used 2.5 vCPU-hours."]}}